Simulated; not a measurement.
{"formula": "LiEuH3", "space_group": "Pm-3m", "property": "Mössbauer parameters", "of": {"nucleus": "151Eu"}, "method": {"name": "r²SCAN", "program": "dft", "known_error": "In our tests its isomer shifts missed 26 measured ones by 1.3 mm/s on average, of a range of 14."}, "notes": ["The parameters are for atoms at rest. Velocities are for the γ ray of 21.54 keV.", "The isomer shift is against EuF₃, from the density at the nucleus by a straight line that is fitted to the measured shifts of 26 sites. It spreads the shifts of Eu(II) about half as widely again as they are measured. For Eu(III) it has held only in oxides and a fluoride. Beside Cl and Br, r²SCAN left that ion partly divalent, and its shift 4 mm/s too low.", "In a metal, Eu that is really trivalent or of intermediate valence can come out too nearly divalent, with a shift that is several mm/s too low.", "The remaining notes are on the crystal's structure and ground state.", "r²SCAN can make the volume of a compound of divalent Eu 5% too small.", "r²SCAN can choose the wrong magnetic order in a metal."], "caution": "The crystal's structure or ground state is in some doubt; see the notes after the results.", "structure": {"cell": {"a": 3.72}, "sites": [["Li", "1a", 0, 0, 0], ["Eu", "1b", 0.5, 0.5, 0.5], ["H", "3d", 0.5, 0, 0]], "relaxed_in": "r²SCAN", "starting_structure": "a measured one, of the deuterated compound, from the Crystallography Open Database"}, "values": {"sites": {"Eu": {"isomer_shift_mm_per_s": -11.8, "quadrupole_coupling_mm_per_s": 0}}}, "ground_state": {"method": "r²SCAN", "program": "dft", "energy_above_hull_meV_per_atom": 0, "magnetic_order": "ferromagnetic"}, "notes_on_the_results": {"notes": ["No hyperfine field is given, since in our tests at Eu and Gd its contact part was 3 to 8 times the whole measured field.", "The remaining notes are on the crystal's structure and ground state.", "Its volume ends 5% smaller than in the measured structure from which it began, which is beyond the usual error.", "r²SCAN puts europium's filled 4f states too high, which often closes a gap, and then makes its magnetic order unreliable. In that functional the crystal's electrons nearly fill whole bands, so the real one may well be a semiconductor."]}, "run_times": {"this_property": ["r²SCAN single point with electric field gradients, 2 runs (5 atoms, spin-polarised): 15 s (3,456 k-points) and 31 s (8,788 k-points) on 4 vCPUs (AMD EPYC)."]}}